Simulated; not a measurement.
{"formula": "GaCrF5", "space_group": "C2/c", "property": "altermagnetism and spin splitting", "method": {"name": "r²SCAN+U (U = 1 eV on Cr)", "program": "dft", "known_error": "Its classing of a given order agreed with a second analysis for all 137 antiferromagnets in our tests, so it is as sure as the calculated order and structure."}, "notes": ["These values belong to the calculated collinear order, which may well not be the real one, and another order would have others.", "The remaining notes are on the crystal's structure and ground state.", "In our tests on five chlorides and bromides, the gap in r²SCAN with a U was up to 1.5 eV too narrow. We have tested no fluoride, whose gap may be several eV too narrow.", "r²SCAN+U can choose the wrong magnetic order, or give one to a crystal that really has none."], "values": {"is_altermagnet": false, "largest_spin_moment_within_a_sphere_μB": 3.11}, "structure": {"cell": {"a": 8.5, "b": 6.272, "c": 7.484, "beta": 116.08}, "sites": [["Ga", "4a", 0, 0, 0], ["Cr", "4e", 0, 0.4842, 0.25], ["F", "4e", 0, 0.0324, 0.25], ["F", "8f", 0.008, 0.2992, 0.9898], ["F", "8f", 0.2453, 0.0146, 0.6236]], "relaxed_in": "r²SCAN+U (U = 1 eV on Cr)", "starting_structure": "a calculated one from the Alexandria database"}, "ground_state": {"method": "r²SCAN+U", "program": "dft", "energy_above_hull_meV_per_atom": 60, "magnetic_order": "antiferromagnetic"}, "notes_on_the_results": {"notes": ["In the calculated order, spins are opposed in all of the Cr–Cr pairs at 3.75 Å and in all at 5.17 Å. The real crystal's pattern can be another.", "It isn't an altermagnet, since an inversion takes one spin's atoms to the other's, which makes the two spins' bands the same at every k-point. None of the orders that were searched is one."]}}